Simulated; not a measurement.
{"formula": "PbZrO3", "space_group": "Pbam", "property": "point defect", "of": {"defect": "F on O's site", "site": ["O", "4g", 0.1987, 0.9031, 0]}, "method": {"name": "r²SCAN supercell at one k-point, searched from several starting structures in PBEsol, corrected for its size, and set against HSE06's band edges, with the energies of the states that are stable or nearly so from a larger supercell of 160 atoms", "program": "VASP 6.6.1, with our DFT code for the band edges and the permittivity, and pydefect 0.10.1 for the correction", "known_error": "Twenty donors' levels were 0.15 eV from measured ones on average, but the seven deeper than 0.1 eV were 0.4 off and the worst 1.4; formation energies were 0.5 eV off for Schottky and Frenkel pairs, nearly all in halides, and a like calculation of neutral oxygen vacancies was 0.8 eV off; those tests had no larger supercell."}, "notes": ["A charge more negative than −1 would be unusual for this defect, and isn't counted. Its last electrons may be trapped on the host's atoms beside it. Whether a charge more negative than −1 is stable isn't known, since that turns on an energy that this method can't give.", "Only the nearest neighbours are listed, so longer bonds may be left out. An element's sites are numbered in the order in which the structure lists them. In such a compound of Pb, HSE06's gap may be too wide as well as too narrow, and the levels' depths err with it. The edges' error also passes into the formation energies of charged states, and of those with a shallow or localised carrier.", "The remaining notes are on the crystal's structure and ground state.", "The gap in r²SCAN is typically 20 to 30% too narrow, by our tests.", "With spin–orbit coupling a gap in r²SCAN is usually too narrow, so it needn't be nearer the real one than the gap without."], "caution": "Some of these results are doubtful; see the notes after them.", "structure": {"cell": {"a": 5.917, "b": 11.825, "c": 8.221}, "sites": [["Pb", "4g", 0.2027, 0.1302, 0], ["Pb", "4h", 0.1936, 0.1243, 0.5], ["Zr", "8i", 0.2397, 0.3762, 0.2504], ["O", "4e", 0, 0, 0.2964], ["O", "4f", 0, 0.5, 0.269], ["O", "4g", 0.1987, 0.9031, 0], ["O", "4h", 0.2233, 0.8444, 0.5], ["O", "8i", 0.0328, 0.2383, 0.2205]], "relaxed_in": "r²SCAN", "starting_structure": "a measured one from the Crystallography Open Database"}, "values": {"host_band_gap_eV": 3.86, "stable_charges": [1, -1], "further_charges_may_be_stable": true, "transition_levels": [{"charges": "+1/-1", "above_valence_band_eV": 3.56, "below_conduction_band_eV": 0.3}], "formation_energy_with_fermi_level_at_valence_band_top_eV": {"+1": -1.88, "-1": 5.23}, "formation_energy_with_fermi_level_in_mid_gap_eV": 0.05, "growth_for_these_energies": {"favours_the_defect": "most", "chemical_potentials_from_elements_at_0_K_eV": {"F": -3.87, "O": -2.5}, "in_equilibrium_with": ["the phases into which the crystal would decompose, in its place", "elemental Pb", "solid PbO from the Materials Project", "solid Pb₂OF₂ from the Materials Project"]}}, "ground_state": {"method": "r²SCAN", "program": "our DFT code", "energy_above_hull_meV_per_atom": 34, "magnetic_order": "none"}, "notes_on_the_results": {"notes": ["Charges from +1 to −3 were calculated, in a supercell of 80 atoms whose images lie 10.1 Å apart. There, at one mean-value k-point, away from Γ, VASP relaxed 45 defect structures with PBEsol, and then, with r²SCAN, the best at each charge that the defect held. A relaxation stops, often at its first step in the second functional, once it is predicted to gain under 4 meV more in the first or 8 meV in the second, and that gain is counted. One that runs out of steps may have up to 50 meV left. The size correction (after Kumagai and Oba) uses a static permittivity of 45 to 153 by axis. Each of three sites of O had its own search through the charges. The numbers here are for the site O3, on which the defect costs least in r²SCAN, to within 0.05 eV, at a charge of −3. Of the five sites that O has, only three were calculated.", "Aligned by the mean electrostatic potential, HSE06's valence-band top lies 0.44 eV below r²SCAN's, and its conduction-band bottom 0.14 eV above r²SCAN's, whose gap is 3.27 eV with the supercell's settings. These values leave out spin–orbit coupling, which narrows the ground state's gap by 0.29 eV. Unless it is said below, a deep level stays put while those edges move, so its depth changes by that edge's shift.", "With r²SCAN, VASP also relaxed the states that are stable or nearly so in a larger supercell, of 160 atoms whose images lie 14.4 Å apart, and corrected them likewise. That changed their energies by −0.01 eV at +1, +0.07 eV at 0, +0.09 eV at 0 with the electron trapped, +0.03 eV at −1, +0.11 eV at −2 and +0.11 eV at −3. The results include those changes, while the structures, the relaxation that follows a capture and any other state's energy are the first cell's. Counting from the valence-band top, the first cell alone gave (+1/−1) at 3.53 eV; (−1/−3) at 3.53 eV. Not all of that is settled.", "The level (+1/−1) takes more than one electron at once (negative U), and there the charge 0 lies 0.11 eV higher with its electron self-trapped (and its self-interaction taken out).", "At a charge of +1, it has 2 Zr at 2.21 Å, where O had 2 Zr at 2.11 Å and 1 Pb at 2.41 Å (of which 1 Pb is now 2.84 Å away). At a charge of −1, it has 2 Zr at 2.22 Å, 2 O at 2.57 Å and 2 Pb at 2.60 to 2.66 Å, where O had 2 Zr at 2.11 Å and 1 Pb at 2.41 Å (of which 1 Pb is now 3.28 Å away), and lies 1.2 Å off the site. At a charge of −3, it has 2 Zr at 2.26 Å, 2 O at 2.61 Å and 1 Pb at 2.67 Å, where O had 2 Zr at 2.11 Å and 1 Pb at 2.41 Å (of which 1 Pb is now 3.26 Å away), and lies 1.1 Å off the site.", "These energies put the crystal 34 meV per atom above its competing phases of other formulas, so it is taken as level with them, which narrows the chemical potentials' range or fixes them.", "The following capture's numbers are only for information, and aren't settled, since the energy of one of its two charges isn't. At a charge of −3 the defect can capture a hole from the valence-band top, which frees 3.13 eV. The atoms then move, by 5.1 amu^½ Å in mass-weighted distance, and give 0.76 eV to phonons, so the emission peaks at 2.37 eV. Of that relaxation, 0.28 eV is the correction for the cell's size, mostly for the ions' polarisation beyond it. The motion and its forces are only those within the cell. By the forces that set off that motion, the phonons' mean energy is 43 meV, and so the Huang–Rhys factor is 18. That makes the band 0.43 eV wide at half its height in the cold, and 0.52 eV at 300 K. The two states' parabolas cross 1.8 eV up, which is the classical barrier to capture without light. Any error in HSE06's gap passes into these energies. This capture is at the level (−2/−3), 3.13 eV above the valence-band top and 0.73 eV below the conduction-band bottom. That isn't among the levels above, since the state at a charge of −2 misses being stable by 0.44 eV where it comes nearest. In that state, with one unpaired electron and 49% of the atoms' spin on two Pb, it has 2 Zr at 2.26 Å, 2 O at 2.62 Å and 1 Pb at 2.67 Å, where O had 2 Zr at 2.11 Å and 1 Pb at 2.41 Å (of which 1 Pb is now 3.31 Å away), and lies 1.1 Å off the site.", "At a charge of −3 at least one starting structure didn't settle, or rearranged the whole cell, and is left out.", "The levels on the other sites are only for information, and are from r²SCAN's energies in the first supercell, counted from HSE06's valence-band top. On O1 it costs 0.24 eV less in mid-gap, and has (+1/0) at 3.69 eV; (0/−1) at 3.84 eV. On O2 it costs 0.01 eV less in mid-gap, and has (+1/0) at 3.62 eV; (0/−1) at 3.63 eV.", "These numbers aren't settled, and are only for information. With the Fermi level at the valence-band top, the formation energy came out at 9.24 eV at a charge of −2 and 12.37 eV at −3. Counted from the valence-band top, the runs put the level (−1/−3) at 3.57 eV.", "With the Fermi level at the valence-band top, the formation energy is 1.78 eV at a charge of 0. By these runs that charge is never stable.", "F₂ and O₂ are taken as no richer than at 1000 K and 1 bar, and all else is at 0 K. With the Fermi level less than 1.88 eV above the valence-band top its energy is below zero, so it would form until it had pushed the Fermi level back.", "The remaining notes are on the crystal's structure and ground state.", "The ground state's band edges weren't searched for again with spin–orbit coupling, so its gap with that may be too wide."]}, "run_times": {"this_property": ["Our DFT code, r²SCAN single point (40 atoms, 16 k-points): 17 s on 4 vCPUs (AMD EPYC).", "Our DFT code, HSE06 single point with band energies (40 atoms, 18 k-points, bands at 5 k-points): 3.3 min on 32 vCPUs (AMD EPYC).", "Our DFT code, r²SCAN single point with band energies (40 atoms, 32 k-points, bands at 4 k-points): 9 s on 16 vCPUs (AMD EPYC).", "Our DFT code, r²SCAN DFPT Γ-point phonons, permittivity and Born charges with their ground state (40 atoms, 16 k-points, further k-points of its own for the field's response): 2.6 min on 16 vCPUs (AMD EPYC).", "Our DFT code, r²SCAN DFPT Γ-point phonons with their ground state (40 atoms, 72 k-points): 5.9 min on 16 vCPUs (AMD EPYC).", "pydefect, finite-size charge corrections, 62 runs: 2 to 6 s each on 4 vCPUs, summing to 2.9 min.", "Its runs, timed or not, include those on the perfect crystal, and any on an element, but not those behind its hull of competing phases."]}}